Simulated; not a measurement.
{"formula": "Ni2SbTe2", "space_group": "P6_3/mmc", "property": "barrier to an atom's migration", "of": {"atom": "Ni", "mechanism": "interstitial", "path": "the easiest"}, "method": {"name": "r²SCAN+rVV10 in a supercell, on paths from nudged elastic bands in the learned potential PET-MAD", "program": "The DFT code, with UPET 0.3.1 and ASE 3.30 for the paths", "known_error": ""}, "notes": ["The barrier is the least energy, above the lowest form of one isolated interstitial, at which the hops that were found join into an endless path. The energy to make the interstitial, its binding to other defects, and zero-point motion are left out.", "The supercell has 90 atoms and repeats every 11.7 Å, with the crystal's lattice held. The interstitial is neutral, since the crystal is a metal.", "The potential's own figures, the hops' lengths and the size corrections come from structures that the learned potential PET-MAD relaxed and DFT didn't. The potential was trained on r²SCAN.", "Each energy has its own size correction, for the strain between the defect and its periodic copies, which the potential finds in a cell of 270 atoms.", "The search follows a limited number of forms and hops, and can miss a lower path.", "Fixed settings of the search for hops, unless a run says otherwise: BFGS relaxes the defect's forms to 0.015 eV/Å or for 150 steps, whichever comes first. Each hop is first relaxed halfway along, in up to 5 of the roomiest ways past the atoms in between. Only hops that may bear on a barrier, and a few more, get a band, by one of those ways. Another way gets one only if its middle lies below that band's top, so a lower way can be missed. A band starts with 5 to 9 images between its ends, and has springs of 1 eV/Å² and the improved tangent. FIRE moves it to 0.3 eV/Å or for 25 steps, and then, with its top image climbing and looser limits for the others, to 0.04 eV/Å or for 80 steps. A band that passes a resting place is split there. A top image that hasn't settled is then moved on its own, by BFGS. A hop is given up if its ends relax to other places, if over 0.12 eV/Å is left on its top image, or if an atom jumps over 2.2 Å between images. In a larger cell BFGS relaxes each form and saddle to 0.01 eV/Å or for 110 steps, with a saddle kept from moving along its unstable mode, or along its band if none is found. It counts as lost there if its fastest atom's distance to one of its 4 nearest neighbours changes by over 0.3 Å. Any band still running 120 minutes into the search is stopped, and so is any relaxation at 180 minutes.", "Fixed settings of the denser bands in PET-MAD: up to 12 hops that still have no saddle, and may decide the easiest path or the barrier that was asked for, get such bands from two starts, and keep the lower. Those have 7 to 35 images between their ends, whatever number the run has set, and springs of 5 eV/Å². FIRE moves them whole for up to 250 steps, and only then do their top images climb, by BFGS. They are given up 220 minutes into the search, and in this potential the search's other two limits on time are 180 minutes longer than usual.", "Fixed settings of DFT's correction of a hop: it takes up to 10 quasi-Newton steps, which start from the potential's force constants and move no atom over 0.2 Å. They end once the next is predicted to change the energy by under 0.02 eV, or 0.06 after the last that is allowed, and that change is added. A saddle whose first forces reach 0.15 eV/Å (rms) is also tested by a step off it, if any step is left.", "The values leave out spin–orbit coupling."], "structure": {"cell": {"a": 3.889, "c": 15.902}, "sites": [["Ni", "4e", 0, 0, 0.1675], ["Sb", "2c", "1/3", "2/3", 0.25], ["Te", "4f", "1/3", "2/3", 0.5914]], "relaxed_in": "r²SCAN+rVV10", "starting_structure": "a measured one from the Crystallography Open Database"}, "values": {"barrier_eV": 1.11, "path_crosses_the_crystal": "in the ab plane", "hops_calculated_in_DFT": [{"between": "form A and form B", "length_Å": 2.58, "saddle_above_the_lowest_form_eV": 1.11}], "neighbours_of_the_moving_atom": {"at_the_limiting_saddle": "3 Te at 2.36 Å and 1 Ni at 2.51 Å", "nearest_other_atom_there": "Te at 3.13 Å", "nearest_Te_there_had_they_not_moved": "2.17 Å"}, "size_correction_in_the_barrier_eV": 0.0, "by_the_learned_potential_alone": {"barrier_eV": 1.12, "energies_along_the_limiting_hop_without_size_correction_eV": [0.0, 0.08, 0.37, 0.82, 1.11, 0.64, 0.32], "limiting_hop_bows_by_Å": 0.2}}, "ground_state": {"method": "r²SCAN+rVV10", "program": "dft", "energy_above_hull_meV_per_atom": 0, "magnetic_order": "none"}, "notes_on_the_results": {"notes": ["As the potential relaxes it, without DFT, the interstitial can rest in several forms. Form A is at (0.00, 0.00, 0.00), with 6 Te at 2.66 Å and 2 Ni at 2.67 Å. Form B, which is 0.31 eV higher, is at (0.33, 0.67, 0.08), with 4 Te at 2.42 to 2.65 Å, 1 Sb at 2.67 Å and 3 Ni at 2.61 Å. Form C, which is 0.44 eV higher, is at (0.67, 0.33, 0.25), with 3 Sb at 2.42 Å, 2 Te at 2.59 Å and 6 Ni at 2.61 Å.", "For the interstitial, DFT's energy is that of a structure which the potential relaxed and DFT didn't, since DFT's forces on it were already small.", "On the potential's interstitial and saddle, r²SCAN+rVV10 found forces of 0.05 eV/Å (rms). Relaxing the saddle in r²SCAN+rVV10 moved atoms by up to 0.06 Å. That took 1 step for the saddle.", "Of 13 candidate hops, the potential has a finished band for 10. The search dropped 3 of the 13 beforehand, for lying over about 5 eV halfway or for sliding to another resting place. With no correction for the cell's size, it has the limiting hop's top at 1.11 eV. The lowest hops that this calculation left to the potential are one from form B to form B, in which 2 atoms move, but not in step, by 2.64 and 2.64 Å, with its top at 1.65 eV; one from form A to form C, in which 2 atoms move, but not in step, by 2.66 and 2.60 Å, at 1.88 eV; one from form B to form C, in which 2 atoms move together, by 2.64 and 2.60 Å, at 2.20 eV.", "Joining hops into one network in all three directions takes 1.91 eV, by a calculation that rests partly on structures which only the potential relaxed.", "In the supercell the potential has 1.11 eV for the saddle that limits its own easiest path, and on the same structures, with no atom moved, a second potential, PET-OMat, has 1.03 eV."]}, "run_times": {"this_property": ["The learned potential PET-MAD, relaxations and nudged elastic bands for an interstitial's hops, then single points of the smaller cell in PET-OMat (91 atoms, at least 10 paths, minima and saddles relaxed again with 271 atoms): 3.2 h on 16 vCPUs (AMD EPYC).", "The learned potential PET-MAD, finite-difference Hessian to precondition DFT's steps, 2 runs (91 atoms): 2.0 to 2.1 min each on 4 vCPUs (AMD EPYC).", "r²SCAN+rVV10 single point, 3 runs (91 atoms, 48 k-points): 68 s to 8.3 min each on 16 vCPUs, summing to 17 min.", "Together these used 56 vCPU-hours."]}}